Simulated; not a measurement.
{"formula": "PdO2", "space_group": "Pnnm", "property": "Bader charges", "method": {"name": "r²SCAN, with Bader's analysis of the density", "program": "our DFT code", "known_error": "In our tests on over 100 crystals, our DFT code's and VASP's mean charges of an element differed by 0.01 e in the median, and by about 0.3 e at most, in perchlorates, where our DFT code's match a calculation with all the electrons."}, "notes": ["A Bader charge is not an oxidation state: in a salt it's usually smaller, and in an alloy it also counts how the atoms share the space.", "Our own script averages the atoms' charges, and gives any maximum of the density on a bond between two like atoms of a non-metal or metalloid to those atoms."], "caution": "The crystal's structure or ground state is in some doubt; see the notes after the results.", "values": {"mean_charges_e": {"Pd": 1.57, "O": -0.78}, "mean_basin_volumes_Å3": {"Pd": 10.8, "O": 10.2}}, "structure": {"cell": {"a": 4.499, "b": 4.507, "c": 3.092}, "sites": [["Pd", "2a", 0, 0, 0], ["O", "4g", 0.3599, 0.2576, 0]], "relaxed_in": "r²SCAN", "starting_structure": "a calculated one from the Open Quantum Materials Database"}, "ground_state": {"method": "r²SCAN", "program": "our DFT code", "energy_above_hull_meV_per_atom": 0, "magnetic_order": "none"}, "notes_on_the_results": {"notes": ["The remaining notes are on the crystal's structure and ground state.", "In r²SCAN, a gap as narrow as this crystal's is often half the real one, or less."]}, "run_times": {"this_property": ["Our DFT code, r²SCAN single point with Bader charges (6 atoms, 588 k-points): 10 s on 4 vCPUs (AMD EPYC)."]}}